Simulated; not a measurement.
{"formula": "RbCdBrCl2", "space_group": "P4/mmm", "property": "relaxed structure and formation energy", "method": {"name": "r²SCAN+rVV10", "program": "dft"}, "notes": ["A learned potential took the relaxation's first steps, and DFT finished it. No distortion of lower symmetry was looked for, except any that an order of spins or orbitals brings, so the crystal may be unstable against one.", "The hull is built from a list of measured and predicted phases of these elements, in the same method. Most of those were relaxed by a learned potential and then loosely by DFT, which in a few left the potential's cell as it was.", "The formation energy is relative to bcc Rb, hcp Cd, solid Br₂ and Cl₂ molecules.", "Our list of phases has no other structure of this formula, so none was compared.", "The gap of a halide in r²SCAN+rVV10 is typically 25 to 35% too narrow, by our tests."], "structure": {"cell": {"a": 5.182, "c": 5.461}, "sites": [["Rb", "1a", 0, 0, 0], ["Cd", "1d", 0.5, 0.5, 0.5], ["Br", "1c", 0.5, 0.5, 0], ["Cl", "2e", 0, 0.5, 0.5]], "relaxed_in": "r²SCAN+rVV10", "before_relaxation": {"source": "a calculated one from the Alexandria database", "space_group": "P4/mmm", "cell": {"a": 5.283, "c": 5.568}, "sites": [["Rb", "1a", 0, 0, 0], ["Cd", "1d", 0.5, 0.5, 0.5], ["Br", "1c", 0.5, 0.5, 0], ["Cl", "2e", 0, 0.5, 0.5]]}}, "values": {"formation_energy_eV_per_atom": -1.671, "energy_above_hull_meV_per_atom": 36, "cohesive_energy_eV_per_atom": 2.92, "band_gap_eV": 2.1, "gap_is_direct": false, "least_direct_gap_eV": 2.77, "density_g_per_cm3": 3.95, "volume_Å3_per_atom": 29.33, "magnetic_order": "none", "dimensions_of_bonding": 3, "is_polar": false, "nearest_neighbours_Å": {"Cd–Cl": 2.59, "Cd–Br": 2.73, "Rb–Br": 3.66}, "neighbours": {"Rb": "4 Br at 3.66 Å and 8 Cl at 3.76 Å [RbBr₄Cl₈ cuboctahedron]", "Cd": "4 Cl at 2.59 Å and 2 Br at 2.73 Å [CdCl₄Br₂ octahedron]", "Br": "2 Cd at 2.73 Å (180° apart) and 4 Rb at 3.66 Å", "Cl": "2 Cd at 2.59 Å (180° apart) and 4 Rb at 3.76 Å"}, "lowest_mixture_of_other_formulas": [{"formula": "RbCdCl3", "space_group": "Pnma", "share_of_atoms": 0.667, "formation_energy_eV_per_atom": -1.829, "structure_is_from": "the Materials Project"}, {"formula": "RbCdBr3", "space_group": "Pnma", "share_of_atoms": 0.333, "formation_energy_eV_per_atom": -1.463, "structure_is_from": "the Materials Project"}], "energy_above_that_mixture_meV_per_atom": 36}, "notes_on_the_results": {"notes": ["Through its 2 Br and 4 Cl, Cd shares corners with 6 Cd (Cd–Cl/Br–Cd 180°). That count leaves out Rb.", "No moments survive from a start with parallel spins.", "The band gap is indirect, from A to Γ. The least direct gap lies at Γ."], "on_the_method": {"known_error": "On compounds with a large volume per atom in our tests, it missed measured formation enthalpies by 0.06 eV per atom and volumes by 1.7% on average. Its competing phases and elements may have used any of our builds. Put on one zero, their energies agreed within 0.13 meV per atom in nine of ten, but about one magnetic run in fifty ended in another state."}}, "run_times": {"relaxation_and_ground_state": ["The learned potential PET-MAD, first guess at the structure, which DFT may not use (5 atoms): 9 s on 4 vCPUs (AMD EPYC).", "r²SCAN+rVV10 single point, 2 runs (5 atoms): 5 s (54 k-points, spin-polarised) and 8 s (250 k-points) on 4 vCPUs.", "r²SCAN+rVV10 relaxation (5 atoms, 54 k-points, 4 steps): 5 s on 4 vCPUs (AMD EPYC).", "r²SCAN+rVV10 single point with band energies, 2 runs (5 atoms, 5×5×5 k-mesh): 6 s (bands at 13 k-points) and 7 s (bands at 58 k-points) on 4 vCPUs.", "Together these used 2.7 vCPU-minutes."]}}